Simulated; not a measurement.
{"formula": "CsAcSe2", "space_group": "R-3m", "property": "band gap", "method": {"name": "HSE06, without phonons or spin–orbit coupling, but for the values that name the coupling", "program": "dft", "known_error": "In our tests on 150 semiconductors to which it gave 1 to 4 eV, HSE06 missed the measured gap by 0.3 eV on average, and was up to about 1 eV too narrow in ionic ones."}, "notes": ["The change that spin–orbit coupling makes to the gap is from HSE06 made self-consistent with it.", "In our tests on 16 gaps under 4 eV, HSE06 with the coupling was 0.2 eV narrower than measured on average, and it can be 1 eV narrower in an ionic crystal.", "Coordinates of k are in the reciprocal axes of the conventional cell."], "structure": {"cell": {"a": 4.597, "c": 25.046}, "sites": [["Cs", "3a", 0, 0, 0], ["Ac", "3b", 0, 0, 0.5], ["Se", "6c", 0, 0, 0.233]], "relaxed_in": "r²SCAN+rVV10", "starting_structure": "a calculated one from the Alexandria database"}, "values": {"band_gap_eV": 3.19, "gap_type": "indirect", "valence_top_at": "Γ", "conduction_bottom_at": "zone-boundary point k = (0, 0.5, 1)", "least_direct_gap_eV": 3.39, "least_direct_gap_at": "zone-boundary point k = (0, 0.5, 1)", "band_gap_with_spin_orbit_eV": 3.01, "least_direct_gap_with_spin_orbit_eV": 3.15}, "ground_state": {"method": "r²SCAN+rVV10", "program": "dft", "energy_above_hull_meV_per_atom": 0, "band_gap_eV": 2.7, "band_gap_with_spin_orbit_eV": 2.54, "magnetic_order": "none"}, "run_times": {"this_property": ["HSE06 single point with band energies (4 atoms, 64 k-points, bands at 3 k-points): 19 s on 16 vCPUs (Intel Xeon).", "HSE06 single point (4 atoms, 32 k-points): 26 s on 16 vCPUs (Intel Xeon).", "HSE06+SOC single point (4 atoms, 32 k-points): 2.1 min on 16 vCPUs (Intel Xeon).", "Together these used 46 vCPU-minutes."]}}